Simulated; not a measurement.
{"formula": "K2NaIn3Cl6", "space_group": "C2/m", "property": "effective masses", "method": {"name": "r²SCAN+rVV10 without spin–orbit coupling or phonons, as the bare bands' conductivity masses, averaged over each edge's carriers at 300 K", "program": "The DFT code and BoltzTraP2 26.3.1", "known_error": "We have no test on bands as narrow as its holes', whose masses depend strongly on the functional, and whose real carriers often hop as small polarons, while in our tests the electrons' masses of 12 semiconductors were 8% off HSE06's."}, "notes": ["A carrier's mass is the harmonic mean over directions.", "The distance to the next band is the least at one k-point, among the states within 0.1 eV of the edge.", "Spin–orbit coupling on its heavy atoms can change the masses markedly.", "Coordinates of k are in the reciprocal axes of the conventional cell.", "The remaining notes are on the crystal's structure and ground state.", "The gap of a halide in r²SCAN+rVV10 is typically 25 to 35% too narrow, by our tests."], "caution": "The crystal's structure or ground state is in some doubt; see the notes after the results.", "values": {"electron_mass_mₑ": 0.94, "electron_masses_by_direction_mₑ": {"along b": 0.76, "normal to the ab plane": 0.8, "along a": 1.6}, "electron_density_of_states_mass_mₑ": 1.4, "effective_density_of_conduction_states_at_300_K_per_cm3": 4e+19, "conduction_bottom_at": "zone-boundary point k = (1, 0, −0.5)", "distance_to_the_next_conduction_band_eV": 0.12, "hole_mass_mₑ": 3.6, "hole_masses_by_direction_mₑ": {"at 13° from c": 2.4, "along b": 3.4, "at 13° from the normal to the bc plane": 8.4}, "hole_density_of_states_mass_mₑ": 3.3, "effective_density_of_valence_states_at_300_K_per_cm3": 1.5e+20, "valence_top_at": "zone-boundary point k = (0, 0, 0.5)", "distance_to_the_next_valence_band_eV": 0.34}, "structure": {"cell": {"a": 19.254, "b": 4.361, "c": 8.649, "beta": 107.57}, "sites": [["K", "4i", 0.3401, 0, 0.6349], ["Na", "2a", 0, 0, 0], ["In", "2c", 0, 0, 0.5], ["In", "4i", 0.3246, 0, 0.1049], ["Cl", "4i", 0.143, 0, 0.1164], ["Cl", "4i", 0.1723, 0, 0.623], ["Cl", "4i", 0.4867, 0, 0.2203]], "relaxed_in": "r²SCAN+rVV10", "starting_structure": "a calculated one from the Alexandria database"}, "ground_state": {"method": "r²SCAN+rVV10", "program": "dft", "energy_above_hull_meV_per_atom": 79, "magnetic_order": "none"}, "notes_on_the_results": {"notes": ["The remaining notes are on the crystal's structure and ground state.", "The crystal's relaxation moved far from the starting structure."]}, "run_times": {"this_property": ["r²SCAN+rVV10 single point with band energies, 5 runs (12 atoms, 36 k-points): from 9 s (bands at 50 k-points) to 41 s (bands at 320 k-points) on 16 vCPUs (Intel Xeon), summing to 1.7 min.", "BoltzTraP2, band interpolation and Boltzmann transport (12 atoms, 5 bands, 569 irreducible k-points): 4 s on 4 vCPUs (AMD EPYC).", "Together these used 27 vCPU-minutes."]}}